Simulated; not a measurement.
{"formula": "Ag3(AsF6)F6", "space_group": "P-1", "property": "effective masses", "method": {"name": "r²SCAN without spin–orbit coupling or phonons, as the bare bands' conductivity masses, averaged over each edge's carriers at 300 K", "program": "The DFT code and BoltzTraP2 26.3.1", "known_error": "We have no test on magnets or on bands as narrow as its holes', whose masses depend strongly on the functional, and whose real carriers often hop as small polarons."}, "notes": ["A carrier's mass is the harmonic mean over directions.", "The distance to the next band is the least at one k-point, among the states within 0.1 eV of the edge.", "A density-of-states mass is that of one band with both spins which would hold as many carriers.", "The moments are held in their order, which a real crystal may have lost at 300 K. Another order, even of nearly the same energy, can halve or double a heavy mass.", "Coordinates of k are in the reciprocal axes of the conventional cell.", "The remaining notes are on the crystal's structure and ground state.", "r²SCAN can choose the wrong magnetic order, or give one to a crystal that really has none."], "caution": "Some of these results are doubtful; see the notes after them.", "values": {"electron_mass_mₑ": 0.69, "electron_masses_by_direction_mₑ": {"along c": 0.24, "at 8° from the normal to the ac plane": 6.4, "at 9° from a": 19}, "electron_density_of_states_mass_mₑ": 1.4, "effective_density_of_conduction_states_at_300_K_per_cm3": 4.2e+19, "conduction_bottom_at": "zone-boundary point k = (0, 0, 0.5)", "distance_to_the_next_conduction_band_of_its_spin_eV": 0.82, "distance_to_the_conduction_bottom_of_the_other_spin_eV": 0.25, "hole_mass_mₑ": 4.6, "hole_masses_by_direction_mₑ": {"at 7° from a": 2.6, "at 15° from c": 6.0, "at 9° from the normal to the ac plane": 9.2}, "hole_density_of_states_mass_mₑ": 4.5, "effective_density_of_valence_states_at_300_K_per_cm3": 2.4e+20, "valence_top_at": "zone-boundary point k = (0.5, 0.5, 0)", "distance_to_the_next_valence_band_of_its_spin_eV": 0.56, "distance_to_the_valence_top_of_the_other_spin_eV": 0.1}, "structure": {"cell": {"a": 5.146, "b": 5.739, "c": 7.791, "alpha": 80.22, "beta": 84.95, "gamma": 86.46}, "sites": [["Ag", "1a", 0, 0, 0], ["Ag", "1b", 0, 0, 0.5], ["Ag", "1e", 0.5, 0.5, 0], ["As", "1h", 0.5, 0.5, 0.5], ["F", "2i", 0.1131, 0.9951, 0.7447], ["F", "2i", 0.169, 0.6541, 0.0746], ["F", "2i", 0.2568, 0.3619, 0.4177], ["F", "2i", 0.3044, 0.5094, 0.6903], ["F", "2i", 0.3517, 0.1951, 0.0625], ["F", "2i", 0.3663, 0.7788, 0.4095]], "relaxed_in": "r²SCAN", "starting_structure": "a calculated one from the Alexandria database"}, "ground_state": {"method": "r²SCAN", "program": "dft", "energy_above_hull_meV_per_atom": 0, "magnetic_order": "ferrimagnetic"}, "notes_on_the_results": {"notes": ["HSE06 puts the valence top at zone-boundary point k = (0.5, 0, 0), so the holes' masses may differ from these.", "The gap of these bands, 0.24 eV, is well under HSE06's, 1.57, so a light band's mass is probably too light.", "A check of the slopes at some points suggests that the interpolation makes the electrons about 8% too heavy.", "The remaining notes are on the crystal's structure and ground state.", "Its opposed Ag moments are equal, as in an antiferromagnet, and it counts as ferrimagnetic only because no symmetry relates their sites.", "Without a U, the gap in r²SCAN of a compound with moments on an open d shell can be several times too narrow."]}, "run_times": {"this_property": ["r²SCAN single point with band energies, 6 runs (16 atoms, 192 k-points, spin-polarised): from 22 s (bands at 1 k-point) to 51 s (bands at 301 k-points) on 16 vCPUs, summing to 4.0 min.", "BoltzTraP2, band interpolation and Boltzmann transport (16 atoms, 5 bands, 648 irreducible k-points): 9 s on 4 vCPUs (AMD EPYC).", "Together these used 64 vCPU-minutes."]}}